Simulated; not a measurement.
{"case": "Al in place of Si at the interface of SiO₂ on Si(110), abrupt model", "method": "The results below are calculated by density functional theory, and not measured. Each follows the name of its functional. The learned potential PET-MAD relaxed 293 starting structures. From its lowest and displacements of the best, r²SCAN in our DFT code (PAW, 500 eV, Gaussian smearing of 0.1 eV) relaxed 34 to 0.02 eV/Å on a shifted 3×3 k-mesh, and gave the listed sites' values on 6×5. The slab has a dipole correction. Its two ends are held, at the distance that PET-MAD's relaxation or else the clean cell gave, unless r²SCAN's stress across it was over 0.3 GPa and so reset that. HSE06, also in our DFT code, ran on the whole cell at r²SCAN's structures. Its value is its difference from r²SCAN on 3×3, added to r²SCAN's. Taking that on 2×2 instead moves the energies and shifts that are given by up to 0.06 eV. For the lower density, only each region's lowest site, and any undistorted rival of a distorted one, were relaxed again by r²SCAN in a wider cell, with spin where they had it and values on 3×3. The meshes leave a change of under about 0.03 eV between the densities unresolved. A site has spin only where a moment is given. Nothing has spin–orbit coupling.", "check_against_measurements": "This method failed its check against measurements: at Si/SiO₂, r²SCAN missed six segregation energies from silicon's interior by 0.46 eV (root mean square), binding all five donors and acceptors 0.4 to 0.5 eV too weakly, and HSE06 did no better. Four energies that involve the oxide's interior put the dopant 2.5 to 4.6 eV too high there, and five potential steps missed measured changes in the band offset, mostly at unknown densities of dopant, by 1.06 eV, against 0.64 eV for guessing no change. No measurement tested the offsets themselves, which site is lowest, or any interface but SiO₂ on Si and on SiC.", "numerical_checks": "In 13 cases at insulators, r²SCAN single points in VASP came within 0.06 eV of our DFT code's for one segregation energy each and any shift, and a finer k-mesh moved those by up to 0.03 eV. A longer search found one lower site for that energy, of N by 0.18 eV, and a form of Se in Si that only a dense sheet can take.", "limits": "This is one ordered interface at 0 K, with one dopant atom in each cell. It has no steps, dislocations, vacancies, clusters or second phases, which can dominate a real sample, and nothing tests whether so much of the dopant would dissolve.", "interface": "Calculated figures here are r²SCAN's, unless another method is named. The slab has 30 Å of Si(110), at r²SCAN's lattice constant (a = 5.444 Å), under 16 Å of SiO₂. The oxide is one small network of SiO₄ tetrahedra, of about 2.2 g/cm³ on average, which stands in for the glass but repeats with the cell. The middle of its widest cage is about 2.9 Å from the nearest atom. No bond dangles, and hydrogen closes both outer faces. The cell has six Si atoms that bond both to O and to the semiconductor, with which they are counted. They lie in one plane, and each has one O neighbour. It is from 176 networks that were annealed by switching bonds under a model of springs. Of the denser ones with this bonding, the learned potential PET-MAD picked and annealed four of low energy, and r²SCAN's energies chose among those. A real interface has many local structures, and this is only one. It was relaxed in r²SCAN with its top free, and its outer atoms at both ends are held from then on. Two dozen coolings of 3 ps with PET-MAD, which began at 700 to 1900 K, all returned to it.", "definitions": "The segregation energy is that of the cell with Al on the lowest site found at the interface, less that with it on the lowest found in one side's interior, both in place of Si. It is negative where the dopant prefers the interface, which reaches from about 4.8 Å under the boundary to 3.0 Å over it. The boundary is the height at which Si, below, meets SiO₂. The energies in sites count from that lowest site at the interface. Every cell is neutral and has one dopant, so in an interior too the dopants form a sheet. Its carriers can pass to the other side, 1 to 2 nm away, so that reference isn't a bulk crystal's at a set Fermi level. The shift, or potential step, is the rise that the dopant gives to the bands of SiO₂ against those of Si, from the electrostatic potential at each side's deep atoms. Al was also tried in place of O or as an interstitial, with DFT only where the potential put that near the lowest. Sites that replace different atoms are compared at the chemical potentials that the crystals Si and SiO₂ set, which is the oxygen-poor limit, with silica or germania in the quartz form.", "warnings": ["Some of these results are doubtful; see the notes after them."], "dopant_density_in_1e14_per_cm2": 1.59, "segregation_energy_eV": {"from the interior of Si": {"r2SCAN": -0.67, "HSE06": -0.66}, "from the interior of SiO₂": {"r2SCAN": null, "HSE06": null}}, "potential_step_eV": {"r2SCAN": 0.24, "HSE06": 0.17}, "lowest_site_at_the_interface": {"relaxed_in": "r2SCAN", "place": "the first atomic layer of Si", "sort": "in place of Si", "height_over_the_boundary_A": -0.5, "neighbours": "1 O at 1.73 Å and 3 Si at 2.47 to 2.56 Å", "replaces_atom": 4}, "partition_energy_eV": {"inside SiO₂ less inside Si": {"r2SCAN": null, "HSE06": null}}, "at_a_lower_density_in_r2SCAN": {"dopant_density_in_1e14_per_cm2": 0.8, "segregation_energy_eV": {"from the interior of Si": -0.71, "from the interior of SiO₂": null}, "potential_step_eV": 0.13, "neighbours_at_the_interface": "1 O at 1.73 Å and 3 Si at 2.47 to 2.55 Å"}, "sites": [{"relaxed_in": "r2SCAN", "place": "the interior of Si", "sort": "in place of Si", "height_over_the_boundary_A": -14.1, "neighbours": "4 Si at 2.43 to 2.45 Å", "replaces_atom": 43, "counts_as_the_interface": false, "energy_eV": {"r2SCAN": 0.67, "HSE06": 0.66}}, {"relaxed_in": "r2SCAN", "place": "the fifth atomic layer of Si", "sort": "in place of Si", "height_over_the_boundary_A": -8.3, "neighbours": "4 Si at 2.43 to 2.46 Å", "replaces_atom": 25, "counts_as_the_interface": false, "energy_eV": {"r2SCAN": 0.65}}, {"relaxed_in": "r2SCAN", "place": "the third atomic layer of Si", "sort": "in place of Si", "height_over_the_boundary_A": -4.4, "neighbours": "4 Si at 2.44 to 2.46 Å", "replaces_atom": 14, "counts_as_the_interface": true, "energy_eV": {"r2SCAN": 0.56}, "potential_step_eV": {"r2SCAN": 0.22}}, {"relaxed_in": "r2SCAN", "place": "the first atomic layer of Si", "sort": "in place of Si", "height_over_the_boundary_A": -0.6, "neighbours": "1 O at 1.71 Å and 3 Si at 2.48 to 2.50 Å", "replaces_atom": 3, "counts_as_the_interface": true, "energy_eV": {"r2SCAN": 0.26}, "potential_step_eV": {"r2SCAN": 0.16}}, {"relaxed_in": "r2SCAN", "place": "the first atomic layer of Si", "sort": "in place of Si", "height_over_the_boundary_A": -0.6, "neighbours": "1 O at 1.72 Å and 3 Si at 2.45 to 2.52 Å", "replaces_atom": 5, "counts_as_the_interface": true, "energy_eV": {"r2SCAN": 0.12}, "potential_step_eV": {"r2SCAN": 0.16}}, {"relaxed_in": "r2SCAN", "place": "the first atomic layer of Si", "sort": "in place of Si", "height_over_the_boundary_A": -0.5, "neighbours": "1 O at 1.73 Å and 3 Si at 2.43 to 2.51 Å", "replaces_atom": 1, "counts_as_the_interface": true, "energy_eV": {"r2SCAN": 0.07, "HSE06": 0.05}, "potential_step_eV": {"r2SCAN": 0.25, "HSE06": 0.22}}, {"relaxed_in": "r2SCAN", "place": "the first atomic layer of Si", "sort": "in place of Si", "height_over_the_boundary_A": -0.5, "neighbours": "1 O at 1.73 Å and 3 Si at 2.47 to 2.56 Å", "replaces_atom": 4, "counts_as_the_interface": true, "energy_eV": {"r2SCAN": 0.0, "HSE06": 0.0}, "potential_step_eV": {"r2SCAN": 0.24, "HSE06": 0.17}}, {"relaxed_in": "r2SCAN", "place": "the interior of SiO₂", "sort": "in place of Si", "height_over_the_boundary_A": 6.5, "neighbours": "4 O at 1.72 to 1.75 Å", "replaces_atom": 112, "moment_muB": {"r2SCAN": 0.5}, "counts_as_the_interface": false, "energy_eV": {"r2SCAN": 1.47}, "raises_the_upper_ends_levels_against_the_lowers_by_eV": {"r2SCAN": 2.56}}], "change_in_an_electrons_potential_energy": {"about": "In r²SCAN, with the dopant on that lowest site: the median over the other atoms in slices of 4 Å, against the deep atoms of Si.", "height_over_the_boundary_A": [-30, -27, -23, -18, -13, -9, -5, -2, 2, 6, 10, 14, 16], "eV": [-0.01, -0.01, -0.01, 0.01, 0.03, 0.06, 0.11, 0.08, 0.19, 0.25, 0.24, 0.23, 0.23]}, "why_null": ["For r²SCAN's segregation energy from SiO₂, HSE06's segregation energy from SiO₂, r²SCAN's partition energy, HSE06's partition energy and the lower density's energy from SiO₂: inside SiO₂ the dopant trades charge with Si, so that its energy there is largely that of charging the slab, and depends on its depth."], "structures": {"about": "Cartesian positions in Å, both relaxed in r²SCAN. The doped one has the lowest site at the interface, and began from PET-MAD's relaxed structure. Atoms count from 1.", "cell": [[6.668, 0.0, 0.0], [0.0, 9.4299, 0.0], [0.0, 0.0, 60.9829]], "boundary_z": 37.24, "held_atoms": [91, 92, 93, 94, 95, 96, 97, 98, 99, 100, 101, 102, 104, 106, 117, 118, 125, 126, 127, 128, 137, 143, 154, 155, 166], "clean": ["Si 4.571 6.279 36.645", "Si 4.229 8.581 36.469", "Si 6.435 0.035 36.541", "Si 2.240 3.144 36.678", "Si 2.342 5.548 36.614", "Si 6.650 2.376 36.576", "Si 3.304 2.419 34.663", "Si 5.580 3.126 34.613", "Si 3.209 0.052 34.579", "Si 1.186 6.282 34.656", "Si 5.652 5.469 34.716", "Si 0.985 8.660 34.629", "Si 2.216 3.166 32.716", "Si 4.475 6.299 32.797", "Si 4.385 8.659 32.703", "Si 2.254 5.518 32.715", "Si 6.608 0.000 32.681", "Si 0.001 2.353 32.690", "Si 5.564 5.518 30.839", "Si 5.549 3.158 30.787", "Si 1.079 8.649 30.774", "Si 1.122 6.297 30.797", "Si 3.300 0.005 30.772", "Si 3.328 2.365 30.798", "Si 4.448 6.295 28.897", "Si 4.425 8.651 28.858", "Si 6.644 0.012 28.855", "Si 2.217 3.151 28.871", "Si 2.225 5.507 28.873", "Si 6.659 2.371 28.864", "Si 3.327 2.365 26.945", "Si 5.549 3.153 26.941", "Si 3.319 0.007 26.935", "Si 1.109 6.295 26.949", "Si 5.553 5.510 26.962", "Si 1.097 8.653 26.938", "Si 2.216 3.151 25.020", "Si 4.441 6.294 25.031", "Si 4.435 8.651 25.015", "Si 2.218 5.509 25.023", "Si 6.657 0.008 25.014", "Si 6.661 2.366 25.018", "Si 5.551 5.508 23.102", "Si 5.550 3.151 23.094", "Si 1.103 8.651 23.092", "Si 1.106 6.293 23.097", "Si 3.326 0.007 23.091", "Si 3.328 2.364 23.095", "Si 4.440 6.293 21.175", "Si 4.439 8.650 21.168", "Si 6.661 0.006 21.167", "Si 2.217 3.149 21.170", "Si 2.217 5.507 21.172", "Si 6.662 2.364 21.169", "Si 3.329 2.363 19.245", "Si 5.552 3.149 19.244", "Si 3.329 0.005 19.243", "Si 1.107 6.292 19.246", "Si 5.552 5.506 19.248", "Si 1.106 8.649 19.244", "Si 2.219 3.148 17.320", "Si 4.442 6.291 17.322", "Si 4.441 8.648 17.319", "Si 2.219 5.505 17.321", "Si 6.664 0.004 17.319", "Si 6.664 2.362 17.320", "Si 5.553 5.504 15.397", "Si 5.554 3.147 15.395", "Si 1.108 8.648 15.395", "Si 1.108 6.290 15.396", "Si 3.331 0.003 15.394", "Si 3.331 2.361 15.396", "Si 4.443 6.289 13.471", "Si 4.443 8.647 13.470", "Si 6.666 0.003 13.470", "Si 2.220 3.146 13.470", "Si 2.220 5.503 13.471", "Si 6.666 2.360 13.471", "Si 3.333 2.359 11.547", "Si 5.555 3.145 11.547", "Si 3.332 0.002 11.546", "Si 1.109 6.289 11.547", "Si 5.555 5.502 11.547", "Si 1.110 8.646 11.547", "Si 2.221 3.145 9.626", "Si 4.443 6.288 9.626", "Si 4.446 8.644 9.626", "Si 2.223 5.501 9.627", "Si 6.666 0.002 9.626", "Si 0.001 2.357 9.626", "Si 5.557 5.501 7.713", "Si 5.557 3.143 7.713", "Si 1.111 8.644 7.713", "Si 1.111 6.287 7.713", "Si 3.334 0.000 7.713", "Si 3.334 2.357 7.713", "H 4.857 5.996 6.500", "H 6.257 2.648 6.500", "H 0.411 9.139 6.500", "H 1.811 5.792 6.500", "H 4.034 8.935 6.500", "H 2.634 2.852 6.500", "Si 4.274 1.048 41.180", "Si 6.272 7.637 53.025", "Si 4.802 2.743 46.006", "Si 1.332 0.347 51.787", "Si 0.425 6.705 47.900", "Si 3.953 4.402 43.784", "Si 2.494 8.519 49.244", "Si 0.577 8.476 45.537", "Si 4.828 5.593 39.703", "Si 6.190 1.071 43.746", "Si 1.871 2.492 42.396", "Si 2.249 1.293 47.078", "Si 6.578 4.804 42.022", "Si 1.967 6.720 43.481", "Si 3.644 4.397 51.388", "Si 1.376 5.058 53.202", "Si 4.918 6.892 50.216", "Si 0.308 3.654 47.938", "Si 3.022 7.815 40.930", "Si 0.970 3.230 50.886", "Si 4.476 2.793 38.754", "Si 1.809 8.033 38.304", "H 2.606 0.671 52.447", "H 4.770 3.609 51.876", "H 1.354 4.396 54.510", "H 5.333 7.725 54.144", "O 3.150 8.764 37.726", "O 1.012 1.420 43.235", "O 1.479 2.662 47.446", "O 5.158 1.238 42.516", "O 6.112 6.730 49.164", "O 3.151 2.434 37.880", "O 2.795 1.695 41.339", "O 1.851 7.340 48.343", "O 2.905 5.140 52.645", "O 1.627 7.459 44.861", "O 4.143 4.142 39.559", "O 6.168 5.502 40.614", "O 6.495 7.634 46.705", "O 0.851 3.527 41.676", "O 5.483 7.236 51.678", "O 4.911 1.679 39.835", "O 5.569 3.108 47.370", "O 1.568 8.754 50.550", "O 3.301 5.856 43.693", "O 0.481 8.817 37.865", "O 3.603 1.708 46.306", "O 6.211 9.009 44.397", "O 5.806 2.084 44.934", "O 5.246 4.325 42.812", "O 2.604 0.478 48.426", "O 0.521 4.199 52.108", "O 0.326 9.074 52.838", "O 2.570 3.403 50.676", "O 1.343 0.333 46.149", "O 1.835 8.144 39.901", "O 2.863 3.289 43.377", "O 5.754 3.048 37.795", "O 0.614 5.165 47.426", "O 4.194 8.904 40.903", "O 3.713 6.426 40.514", "O 0.188 3.654 49.548", "O 2.327 7.825 42.374", "O 0.743 6.530 53.349", "O 4.311 4.130 45.334", "O 1.723 6.467 37.855", "O 0.627 1.699 51.241", "O 3.970 8.090 49.709", "O 5.160 6.146 38.209", "O 4.092 5.506 50.300", "O 0.724 5.819 42.975"], "doped": ["Si 4.524 6.215 36.585", "Si 4.161 8.538 36.362", "Si 6.395 0.004 36.434", "Al 2.243 2.997 36.707", "Si 2.231 5.556 36.575", "Si 6.512 2.375 36.504", "Si 3.259 2.362 34.548", "Si 5.514 3.067 34.501", "Si 3.185 -0.002 34.445", "Si 1.135 6.244 34.577", "Si 5.587 5.423 34.627", "Si 0.944 8.626 34.526", "Si 2.187 3.107 32.608", "Si 4.428 6.243 32.696", "Si 4.353 8.595 32.584", "Si 2.205 5.462 32.632", "Si 6.566 -0.038 32.579", "Si -0.028 2.316 32.592", "Si 5.525 5.464 30.741", "Si 5.515 3.108 30.686", "Si 1.044 8.603 30.677", "Si 1.082 6.249 30.709", "Si 3.263 -0.037 30.665", "Si 3.292 2.323 30.685", "Si 4.412 6.252 28.801", "Si 4.392 8.608 28.756", "Si 6.612 -0.032 28.757", "Si 2.184 3.109 28.763", "Si 2.188 5.465 28.779", "Si 6.628 2.326 28.763", "Si 3.297 2.326 26.839", "Si 5.519 3.113 26.841", "Si 3.289 -0.032 26.833", "Si 1.077 6.256 26.853", "Si 5.521 5.470 26.865", "Si 1.066 8.613 26.839", "Si 2.188 3.116 24.917", "Si 4.413 6.258 24.933", "Si 4.407 8.615 24.914", "Si 2.189 5.473 24.926", "Si 6.629 -0.028 24.915", "Si 6.634 2.330 24.918", "Si 5.526 5.476 23.004", "Si 5.526 3.119 22.994", "Si 1.078 8.619 22.993", "Si 1.081 6.262 23.000", "Si 3.301 -0.025 22.991", "Si 3.303 2.333 22.993", "Si 4.419 6.265 21.076", "Si 4.417 8.622 21.069", "Si 6.640 -0.022 21.069", "Si 2.196 3.122 21.069", "Si 2.195 5.479 21.074", "Si 6.641 2.336 21.070", "Si 3.311 2.339 19.146", "Si 5.533 3.125 19.146", "Si 3.310 -0.019 19.144", "Si 1.088 6.268 19.148", "Si 5.533 5.482 19.150", "Si 1.087 8.625 19.145", "Si 2.203 3.128 17.221", "Si 4.426 6.271 17.224", "Si 4.425 8.628 17.221", "Si 2.203 5.485 17.223", "Si 6.648 -0.016 17.221", "Si 6.648 2.342 17.222", "Si 5.541 5.488 15.299", "Si 5.541 3.131 15.297", "Si 1.095 8.631 15.297", "Si 1.096 6.274 15.298", "Si 3.318 -0.013 15.296", "Si 3.318 2.345 15.297", "Si 4.434 6.277 13.374", "Si 4.433 8.634 13.373", "Si 6.656 -0.010 13.372", "Si 2.211 3.133 13.372", "Si 2.211 5.491 13.374", "Si 6.656 2.348 13.373", "Si 3.326 2.350 11.450", "Si 5.548 3.137 11.450", "Si 3.325 -0.007 11.449", "Si 1.103 6.280 11.450", "Si 5.549 5.494 11.451", "Si 1.104 8.637 11.450", "Si 2.217 3.140 9.529", "Si 4.440 6.283 9.529", "Si 4.442 8.639 9.529", "Si 2.219 5.496 9.530", "Si 6.662 -0.003 9.529", "Si -0.003 2.352 9.530", "Si 5.557 5.501 7.616", "Si 5.557 3.143 7.616", "Si 1.111 8.644 7.616", "Si 1.111 6.287 7.616", "Si 3.334 0.000 7.616", "Si 3.334 2.357 7.616", "H 4.857 5.996 6.403", "H 6.257 2.648 6.403", "H 0.411 9.139 6.403", "H 1.811 5.792 6.403", "H 4.034 8.935 6.403", "H 2.634 2.852 6.403", "Si 4.260 1.043 41.217", "Si 6.272 7.637 53.025", "Si 4.792 2.768 46.001", "Si 1.332 0.347 51.787", "Si 0.446 6.693 47.909", "Si 3.916 4.382 43.738", "Si 2.506 8.520 49.246", "Si 0.589 8.453 45.527", "Si 4.783 5.565 39.650", "Si 6.162 1.062 43.777", "Si 1.830 2.475 42.368", "Si 2.248 1.283 47.070", "Si 6.535 4.783 41.973", "Si 1.926 6.699 43.419", "Si 3.644 4.397 51.388", "Si 1.376 5.058 53.202", "Si 4.925 6.889 50.214", "Si 0.299 3.651 47.938", "Si 2.993 7.829 40.869", "Si 0.969 3.229 50.886", "Si 4.433 2.726 38.799", "Si 1.762 8.080 38.242", "H 2.606 0.671 52.447", "H 4.770 3.609 51.876", "H 1.354 4.396 54.510", "H 5.333 7.725 54.144", "O 3.108 8.755 37.615", "O 0.961 1.406 43.201", "O 1.435 2.626 47.436", "O 5.073 1.202 42.599", "O 6.121 6.720 49.164", "O 3.133 2.259 37.996", "O 2.768 1.675 41.327", "O 1.867 7.333 48.353", "O 2.905 5.140 52.645", "O 1.610 7.438 44.805", "O 4.095 4.121 39.539", "O 6.122 5.489 40.566", "O 6.524 7.612 46.705", "O 0.822 3.514 41.637", "O 5.483 7.236 51.678", "O 4.980 1.719 39.942", "O 5.538 3.168 47.367", "O 1.577 8.755 50.550", "O 3.262 5.834 43.618", "O 0.434 8.862 37.793", "O 3.596 1.732 46.310", "O 6.195 9.003 44.427", "O 5.825 2.087 44.970", "O 5.203 4.291 42.757", "O 2.611 0.475 48.422", "O 0.521 4.199 52.108", "O 0.326 9.074 52.838", "O 2.568 3.405 50.674", "O 1.383 0.297 46.128", "O 1.824 8.211 39.831", "O 2.814 3.269 43.362", "O 5.656 2.994 37.763", "O 0.650 5.155 47.439", "O 4.178 8.905 40.891", "O 3.672 6.447 40.410", "O 0.181 3.643 49.549", "O 2.272 7.795 42.298", "O 0.743 6.530 53.349", "O 4.295 4.131 45.286", "O 1.653 6.520 37.793", "O 0.626 1.698 51.242", "O 3.984 8.094 49.706", "O 5.119 6.086 38.133", "O 4.094 5.507 50.300", "O 0.670 5.805 42.931"]}, "notes_on_the_results": {"warnings": ["The doped cell has a partly filled band. So its step includes the band bending in Si by any carriers that balance the dopant's charge, and isn't a change in the band offset."]}, "run_times": ["r²SCAN relaxation in our DFT code, 39 runs (173 to 346 atoms): 79 to 1,299 s each on 16 vCPUs (AMD EPYC).", "search of the dopant's sites with the learned potential PET-MAD (173 atoms): 663 s on 16 vCPUs (AMD EPYC).", "r²SCAN single point in our DFT code, 24 runs (2 to 346 atoms): 4 to 411 s each on 16 vCPUs (AMD EPYC).", "r²SCAN single point in our DFT code (173 atoms): 554 s on 32 vCPUs (AMD EPYC).", "HSE06 single point in our DFT code, 4 runs (173 atoms): 136 to 209 s each on 32 vCPUs (AMD EPYC).", "HSE06 single point in our DFT code, 4 runs (173 atoms): 105 to 141 s each on 16 vCPUs (AMD EPYC).", "r²SCAN band edges of a bulk crystal in our DFT code, 2 runs (2 atoms): 4 to 5 s each on 16 vCPUs (AMD EPYC).", "HSE06 band edges of a bulk crystal in our DFT code (2 atoms): 6 s on 16 vCPUs (AMD EPYC)."]}